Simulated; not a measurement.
{"formula": "Y2NiPd", "space_group": "P2_1/m", "property": "Bader charges", "method": {"name": "r²SCAN, with Bader's analysis of the density", "program": "our DFT code", "known_error": "In our tests on over 100 crystals, our DFT code's and VASP's mean charges of an element differed by 0.01 e in the median, and by about 0.3 e at most, in perchlorates, where our DFT code's match a calculation with all the electrons."}, "notes": ["A Bader charge is not an oxidation state: in a salt it's usually smaller, and in an alloy it also counts how the atoms share the space.", "Our own script averages the atoms' charges, and gives any maximum of the density on a bond between two like atoms of a non-metal or metalloid to those atoms.", "Electrons between the atoms, as in an electride, count as an atom's unless the density has a maximum there."], "caution": "The crystal's structure or ground state is in some doubt; see the notes after the results.", "values": {"mean_charges_e": {"Y": 1.57, "Ni": -1.41, "Pd": -1.73}, "mean_basin_volumes_Å3": {"Y": 16.5, "Ni": 23.7, "Pd": 28.1}}, "structure": {"cell": {"a": 5.515, "b": 4.358, "c": 7.521, "beta": 110.16}, "sites": [["Y", "2e", 0.2181, 0.25, 0.434], ["Y", "2e", 0.2266, 0.25, 0.927], ["Ni", "2e", 0.6543, 0.25, 0.2898], ["Pd", "2e", 0.6602, 0.25, 0.7885]], "relaxed_in": "r²SCAN", "starting_structure": "a calculated one from the Alexandria database"}, "ground_state": {"method": "r²SCAN", "program": "our DFT code", "energy_above_hull_meV_per_atom": 21, "magnetic_order": "none"}, "notes_on_the_results": {"notes": ["The remaining notes are on the crystal's structure and ground state.", "Another structure of this formula, one from OQMD in space group P2_1/m too but with its atoms arranged differently, lies 9 meV per atom below the crystal."]}, "run_times": {"this_property": ["Our DFT code, r²SCAN single point with Bader charges (8 atoms, 560 k-points): 15 s on 16 vCPUs (Intel Xeon)."]}}